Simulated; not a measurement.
{"formula": "AlSbO3", "space_group": "R-3", "property": "band gap under pressure", "method": {"name": "r²SCAN+rVV10, from cells of slightly less and more volume with the shape and atoms relaxed, at 0 K", "program": "dft", "known_error": "In our tests of r²SCAN on nine mostly stiff crystals without moments, the gap's dE/d ln V was on average 1.0 eV from the measured one and its dE/dP 7 meV per GPa, though a soft crystal's error per GPa can be many times that."}, "notes": ["Its molecules, chains or layers are only weakly bound to one another, so the modulus, and any slope per GPa, is rough.", "The slopes leave out spin–orbit coupling, which can change them.", "The remaining notes are on the crystal's structure and ground state.", "The gap in r²SCAN+rVV10 is typically 20 to 30% too narrow, by our tests."], "caution": "The crystal's structure or ground state is in some doubt; see the notes after the results.", "values": {"gap_slope_with_pressure_meV_per_GPa": -139, "gap_slope_with_log_volume_eV": 3.4, "least_direct_gap_slope_with_log_volume_eV": 2.77, "hydrostatic_bulk_modulus_GPa": 24.4}, "structure": {"cell": {"a": 4.869, "c": 20.296}, "sites": [["Al", "6c", 0, 0, 0.1667], ["Sb", "6c", 0, 0, 0.4013], ["O", "18f", 0.0003, 0.3528, 0.5511]], "relaxed_in": "r²SCAN+rVV10", "starting_structure": "a calculated one from the Alexandria database"}, "ground_state": {"method": "r²SCAN+rVV10", "program": "dft", "energy_above_hull_meV_per_atom": 1, "band_gap_eV": 3.08, "band_gap_with_spin_orbit_eV": 3.08, "magnetic_order": "none"}, "notes_on_the_results": {"notes": ["With 2% less and more volume (steps of 0.02 in ln V), and the shape and atoms relaxed, the pressure changes by +0.56 and −0.42 GPa, which is a bulk modulus of 24.4 GPa. Each 1% of volume changes a by 0.04% and c by 0.91%.", "The r²SCAN+rVV10 gap changes by −65 meV when squeezed and by +71 meV when stretched, so dE/d ln V is 3.40 eV and dE/dP is −139.3 meV per GPa.", "The least direct gap changes by −56 meV when squeezed and by +55 meV when stretched, so its dE/d ln V is 2.77 eV and its dE/dP is −113.4 meV per GPa.", "The remaining notes are on the crystal's structure and ground state.", "Learned potentials relaxed some other structures of this formula and put them higher, and DFT didn't calculate them, so one may still be lower."]}, "run_times": {"this_property": ["r²SCAN+rVV10 relaxation in a fixed cell, 5 runs (10 atoms, 320 k-points): from 8 s (1 step) to 15 s (4 steps) on 16 vCPUs (AMD EPYC), summing to 50 s.", "r²SCAN+rVV10 single point with band energies, 3 runs (10 atoms, 81 k-points, bands at 53 k-points): 9 to 10 s each on 4 vCPUs (AMD EPYC), summing to 29 s.", "Together these used 15 vCPU-minutes."]}}